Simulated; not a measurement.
{"film": "amorphous In–Zn oxide (In:Zn = 1:2)", "defect": "one H in an oxygen vacancy", "method": "Plane-wave PAW DFT in VASP 6.6.1, with the potentials In_d, Ga_d_GW, Zn, O and H, at 450 eV, in a periodic amorphous cell of about 72 metal atoms, made self-consistent at the one k-point (¼, ¼, ¼). Each run begins with a rough one in PBEsol, which in a charged cell gives a BRMIX warning, as it starts from neutral atoms. Every run is a single point at a structure that r²SCAN relaxed in our DFT code, in a cell that a learned potential had quenched. A defect's structure is a minimum from a search about one site. It needn't be the lowest there, nor its charge the stable one. The cell has one defect for about 100 O, and a uniform background cancels any charge. Its O are matched to the perfect film's by the least movement, which also names any vacant site, and a distance from the defect is from the nearest of that site and its H. r²SCAN and LAK are meta-GGAs, and HSE06 is a screened hybrid. A quadrupole coupling, as NMR sees it, is C_Q = eQV_zz/h, where V_zz is the largest principal value in size of the electric field gradient at the nucleus, with the atoms at rest and no spin. η is that tensor's asymmetry, from 0 to 1, and near 1 the sign of C_Q means little. Q is 2.85783 for ²H, −25.58 for ¹⁷O, 772 for ¹¹⁵In, 107 for ⁷¹Ga and 122 for ⁶⁷Zn, in mb (Pyykkö, Mol. Phys. 116, 1328, 2018), the last good to 8%. The cores are frozen, so their polarisation is left out. The atoms described are any H, any hydroxyl's O, the nearest metal to any H on metal and, where electrons are trapped, the nearby metal or pair of metals whose spheres gain most s electrons in r²SCAN. Beside an H, those must also match the metals that hold the electrons in our DFT code. If that leaves no O or no metal, the most changed one is added, which is that within 4 Å whose 1s level the defect moves most, up or down. In, Ga and Zn count as bonded to O within 2.65, 2.35 and 2.5 Å, and to H within 2.45, 2.2 and 2.25, and H to O within 1.3.", "film's_making": "The film is modelled by 7 cubic, periodic and stoichiometric cells of 156 atoms, with no surface and no hydrogen of their own. A learned potential cooled each from a melt, at 10 K/ps from 1,900 to 700 K, at no pressure. 1 more of this film's cells was dropped for beginning to crystallise. r²SCAN relaxed the cells to zero pressure, though a cube keeps a shear stress of about 1 GPa, and aged them: it put a vacancy (neutral, and +2) or a proton at each O, or a hydride beside each metal atom, relaxed, undid that and relaxed again, and kept any form that was over 0.04 eV lower with no O–O or metal–metal bond. A wider search can still find lower ones. A sputtered or ALD film isn't made so, and its structure may differ.", "known_errors": "Against PySCF's r²SCAN with all electrons in 11 small molecules, the gradients at In, Ga and Zn were on average 10 to 12% too small with the usual potentials, and 2 to 4% with semicore ones, which free the next s and p shells. With either they were about 4% too small at O, and 3% too large at H. In four cells of amorphous InGaZnO₄, semicore potentials raised In's by 10%, Ga's by 9% and Zn's by 4%. No value here is corrected for that. In five defects' cells with the usual potentials, a cutoff of 600 eV or four k-points moved an element's in r²SCAN by under 1% on average. No larger cell was tried, and no second code has repeated a film.", "lab_check": "Against seven measured couplings of Zn, Ga and O in crystalline oxides and hydroxides, r²SCAN's median miss was 20%, which misses our bar of 15%, LAK's 20% and HSE06's 18%. r²SCAN's were 20 to 26% too small at three Ga, 43% at the one Zn, and up to 17% too large at three O. With semicore potentials, which we tried afterwards, its median miss was 18%. We found none at In or H, or in a film.", "series": "Quadrupole couplings: single H atoms in oxygen vacancies in amorphous In–Zn oxide (In:Zn = 1:2)", "cell": {"name": "cell 2, site 115", "atoms_with_no_defect": "In24 Zn48 O84", "side_Å": 12.53, "film's_density_g/cm³": 6.17}, "charge": "−1", "hydrogen_is": "H on metal", "metals_about_the_vacant_site_in_the_perfect_film": "In3Zn", "atoms_within_4_Å_of_the_defect_or_described_below,_by_their_numbers_in_this_cell,_xyz_in_Å": "the vacant site: -0.95 0.32 0.35; H 155: 0.00 0.00 0.00; Zn 32: -0.01 -0.01 -1.67; In 6: 0.10 -0.84 1.86; In 17: -1.82 2.32 0.66; In 5: -3.06 -0.41 0.98; In 13: 1.89 1.55 0.12; O 75: -1.69 -1.81 1.64; O 131: 1.87 0.28 1.80; O 81: 1.24 1.53 -1.89; O 120: 0.35 -1.93 -2.04; O 146: -3.04 -1.04 -1.05; O 147: -1.54 2.55 -1.44; O 123: 0.37 2.89 1.04; O 117: 1.48 -2.46 1.12; O 140: -0.62 0.80 3.40; O 121: 3.17 -0.03 -0.53; O 124: -1.39 0.10 -3.03; Zn 60: 3.00 -1.24 0.92; Zn 64: 0.93 -3.22 -0.59; Zn 62: -3.09 0.63 -2.31; In 7: -1.83 -2.54 -2.00; O 129: -4.30 1.23 1.79; O 83: -2.10 3.05 2.70; In 8: -0.03 3.03 3.13", "about_this_form": ["In r²SCAN this form's highest filled level lies over the conduction edge or within 0.3 eV of it, so in a larger cell the band may take its electrons.", "Its H is bonded as at charge +1, and metals nearby trap the two further electrons. Except in Ga-rich films with no In, such forms nearly always lie over their site's form at +1 in HSE06, even with the Fermi level at the conduction edge."], "nuclei": [{"nucleus": "²H of atom 155", "is": "an H on metal", "neighbours_(and_how_many_O_each_metal_has)": "Zn at 1.67 Å (3 O), In at 2.04 Å (5 O); nearest O at 2.61 and 2.73 Å", "C_Q_MHz": {"r²SCAN": 0.06, "LAK": 0.062, "HSE06": 0.063}, "η": {"r²SCAN": 0.17, "LAK": 0.17, "HSE06": 0.17}}, {"nucleus": "¹⁷O of atom 129", "is": "the most changed O within 4 Å", "neighbours_(and_how_many_O_each_metal_has)": "Zn at 1.98 Å (4 O), In at 2.12 Å (5 O), In at 2.21 Å (4 O)", "from_the_defect_Å": 3.75, "in_the_perfect_film": "In at 2.08 Å (5 O), Zn at 2.10 Å (4 O), In at 2.18 Å (6 O), In at 2.40 Å (6 O)", "moved_from_there_Å": 0.79, "in_the_perfect_film_in_r²SCAN": {"C_Q_MHz": 2.65, "η": 0.45}, "C_Q_MHz": {"r²SCAN": 4.34, "LAK": 4.01, "HSE06": 4.44}, "η": {"r²SCAN": 0.71, "LAK": 0.8, "HSE06": 0.91}}, {"nucleus": "⁶⁷Zn of atom 32", "is": "the nearest metal to an H on metal", "neighbours": "O at 1.94, 1.98 and 1.99 Å; H at 1.67 Å; nearest metal Zn at 2.98 Å", "from_the_defect_Å": 1.67, "in_the_perfect_film": "O at 1.94, 1.99, 2.02 and 2.03 Å; nearest metal Zn at 3.05 Å", "moved_from_there_Å": 0.4, "in_the_perfect_film_in_r²SCAN": {"C_Q_MHz": -12.8, "η": 0.64}, "C_Q_MHz": {"r²SCAN": 24.1, "LAK": 24.5, "HSE06": 24.6}, "η": {"r²SCAN": 0.35, "LAK": 0.35, "HSE06": 0.37}}, {"nucleus": "¹¹⁵In of atom 17", "is": "a metal with a share of the trapped electrons", "neighbours": "O at 2.13, 2.18, 2.26 and 2.29 Å; nearest metal In at 3.02 Å", "from_the_defect_Å": 2.2, "in_the_perfect_film": "O at 2.10, 2.14, 2.19, 2.25, 2.27 and 2.40 Å; nearest metal Zn at 3.09 Å", "moved_from_there_Å": 0.11, "s_electrons_gained_in_r²SCAN": 0.14, "in_the_perfect_film_in_r²SCAN": {"C_Q_MHz": -221, "η": 0.86}, "C_Q_MHz": {"r²SCAN": -172, "LAK": -156, "HSE06": -170}, "η": {"r²SCAN": 0.36, "LAK": 0.69, "HSE06": 0.62}}, {"nucleus": "¹¹⁵In of atom 5", "is": "a metal with a share of the trapped electrons", "neighbours": "O at 2.07, 2.12, 2.21 and 2.25 Å; nearest metal Zn at 2.87 Å", "from_the_defect_Å": 2.32, "in_the_perfect_film": "O at 2.03, 2.04, 2.08, 2.22 and 2.35 Å; nearest metal Zn at 2.86 Å", "moved_from_there_Å": 0.46, "s_electrons_gained_in_r²SCAN": 0.06, "in_the_perfect_film_in_r²SCAN": {"C_Q_MHz": 259, "η": 0.47}, "C_Q_MHz": {"r²SCAN": -204, "LAK": -198, "HSE06": -216}, "η": {"r²SCAN": 0.69, "LAK": 0.67, "HSE06": 0.67}}], "other_atoms_within_4_Å": {"columns": "the atom (and its neighbours), its distance from the defect in Å, C_Q in MHz in the perfect film in r²SCAN, the same here in r²SCAN, LAK and HSE06, and η here in r²SCAN", "rows": ["In 6 (5 O and 1 H, was 6 O) 2.04 255 -279 -280 -298 0.44", "In 13 (5 O) 2.45 194 203 201 212 0.59", "O 75 (In2Zn) 2.59 3.82 4.89 4.47 5.05 0.40", "O 131 (In2Zn2) 2.61 2.27 2.08 1.95 2.19 0.66", "O 81 (In3Zn) 2.73 -2.13 -1.64 -1.52 -1.83 0.65", "O 120 (InZn3) 2.83 1.30 1.27 1.15 1.29 0.78", "O 146 (In2Zn2) 2.86 2.85 -2.67 -2.48 -2.86 0.62", "O 147 (In2Zn) 2.92 -3.78 -3.75 -3.40 -3.76 0.73", "O 123 (In3Zn) 2.96 -1.69 1.85 1.70 1.94 0.45", "O 117 (InZn3) 3.08 -2.37 -2.38 -2.25 -2.41 0.62", "O 140 (In4) 3.10 4.49 4.63 4.40 4.98 0.23", "O 121 (In2Zn) 3.22 4.08 3.98 3.61 4.23 0.35", "O 124 (Zn3) 3.33 4.59 4.67 4.50 4.79 0.29", "Zn 60 (4 O) 3.37 23.5 25.4 25.8 25.9 0.46", "Zn 64 (4 O) 3.40 18.9 -16.1 -16.4 -16.7 0.97", "Zn 62 (4 O) 3.43 -27.3 -25.8 -26.3 -26.8 0.63", "In 7 (5 O) 3.72 188 187 185 198 0.79", "O 83 (In3Zn) 3.78 3.28 3.40 3.18 3.70 0.29", "In 8 (6 O) 3.99 -172 -172 -171 -179 0.74"]}, "run_times": ["r²SCAN ground state, with core levels and field gradients, in VASP, 2 runs (156 atoms): 508 to 830 s each on 16 vCPUs (AMD EPYC).", "LAK ground state, with core levels and field gradients, in VASP (156 atoms): 673 s on 16 vCPUs (AMD EPYC).", "HSE06 ground state, with core levels and field gradients, in VASP (156 atoms): 2,406 s on 16 vCPUs (AMD EPYC)."]}